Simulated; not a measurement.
{"formula": "Al8SbAs7", "space_group": "F-43m", "property": "a dopant's or impurity's charge states, levels and formation energy", "of": {"defect": "H on Sb's site"}, "series": ["Guests on Sb's site in Al8SbAs7 (F-43m)", "H on Sb's site in different crystals"], "results": {"r²SCAN": {"method": {"name": "r²SCAN supercell at one k-point, searched from several starting structures in PBEsol, corrected for its size, and set against HSE06's band edges, with the energies of the states that are stable or nearly so from a larger supercell of 128 atoms at four k-points", "program": "VASP 6.6.1 for the supercells and the alignment of the band edges, and our DFT code for the host's permittivities, gap in HSE06 and competing phases, with our own scripts for the search, the relaxations and the size correction", "known_error": "As it's run here, against 16 measured levels of s and p elements on a site (12 in Si or Ge), this method was 0.09 eV off on average, or 7% of the gap (34% at worst), where guessing mid-gap is 31% off. That passed our mark. It gave no value for 2 more. The tests of the method as it's run here weren't blind: the calculation, and our rules for which values count, were refined after results on those cases had been seen, though nothing was fitted to them. Formation energies were checked only for 8 interstitial 3d metals in Si, and were 0.43 eV (16%) from measured ones on average, and mostly too low.", "formation_energies": "They are VASP's, all raised by 0.03 eV, which is our DFT code's difference from it on single points at a charge of 0, each with its own elements. That is because VASP's PAW files here are lighter."}, "values": {"host_band_gap_in_HSE06_eV": 1.65, "stable_charges": [2, 0], "transition_levels": [{"charges": "+2/0", "above_valence_band_eV": 0.65, "below_conduction_band_eV": 1.0}], "formation_energy_with_fermi_level_at_valence_band_top_eV": {"+2": 1.53, "+1": 2.29, "0": 2.84, "-1": 4.52, "-2": 6.22}, "formation_energy_with_fermi_level_in_mid_gap_eV": 2.84, "growth_for_these_energies": {"favours_the_defect": "most", "chemical_potentials_from_elements_at_0_K_eV": {"H": -0.71, "Sb": -0.54}, "in_equilibrium_with": ["the phases into which the crystal would decompose, in its place", "elemental Al", "H₂ gas at 1000 K and 1 bar", "solid AlSb from the Materials Project"]}, "capture_of_a_carrier": {"check_of_the_relaxation_energy": {"method": "r²SCAN in VASP, on its own structures, corrected for each cell's size", "in_the_first_supercell_at_one_k_point_eV": 0.49, "in_128_atoms_with_four_k_points_eV": 0.46}, "charge_before": 2, "captures": "electron", "zero_phonon_line_eV": 0.9, "relaxation_energy_eV": 0.49, "mean_phonon_energy_meV": null, "huang_rhys_factor": null, "classical_barrier_to_nonradiative_capture_eV": null, "emission_peak_if_radiative_eV": 0.4, "emission_width_at_300_K_eV": null}}, "bader_charges": {"method": "Bader's partition of r²SCAN's density in our DFT code, on VASP's structures and spins, in units of e. They are usually much smaller than formal charges.", "by_the_cell's_charge": {"+2": {"guest": -0.8, "atom_that_it_replaces": -1.97, "nearest_neighbours": [{"element": "Al", "count": 2, "mean_charge": 2.05, "in_the_perfect_crystal": 2.07}]}, "0": {"guest": -0.85, "atom_that_it_replaces": -1.97, "nearest_neighbours": [{"element": "Al", "count": 2, "mean_charge": 1.92, "in_the_perfect_crystal": 2.07}]}}}, "second_code": {"method": "Our DFT code repeated the stable states in r²SCAN as single points on VASP's structures and spins, with its own PAW files and its own energies of the elements. It then searched each for a lower electronic state, with the spin free and the atoms held. The structures, the band edges, any change in a larger supercell and any hydrogen-like estimate are taken from the first calculation, so those aren't checked.", "levels_above_valence_band": {"(+2/0)": {"VASP_eV": 0.65, "dft_eV": 0.67, "difference_as_percent_of_the_gap": 0.7}}, "formation_energy_from_the_elements_in_mid_gap": {"VASP_eV": 2.64, "dft_eV": 2.67, "difference_as_percent": 1.1}, "search_by_charge": {"+2": "It found no state more than 0.05 eV lower.", "0": "It found no state more than 0.05 eV lower."}}}, "HSE06": {"method": {"name": "HSE06 supercell at one k-point, with the atoms relaxed from where r²SCAN left them after a search in PBEsol, and corrected for its size, with r²SCAN's changes of energy in a larger supercell of 128 atoms at four k-points", "program": "Our DFT code, after the semilocal runs in VASP 6.6.1, with our own scripts for the search, the relaxations and the size correction", "known_error": "As it's run here, against 18 measured levels of s and p elements on a site (13 in Si or Ge), this method was 0.08 eV off on average, or 9% of the gap (36% at worst), and mostly too high, where guessing mid-gap is 32% off. That passed our mark. The tests of the method as it's run here weren't blind: the calculation, and our rules for which values count, were refined after results on those cases had been seen, though nothing was fitted to them."}, "values": {"host_band_gap_eV": 1.66, "stable_charges": [2, 0, -2], "further_charges_may_be_stable": true, "transition_levels": [{"charges": "+2/0", "above_valence_band_eV": 0.64, "below_conduction_band_eV": 1.03}, {"charges": "0/-2", "above_valence_band_eV": 1.64, "below_conduction_band_eV": 0.03}]}}, "DD-RSH-CAM": {"method": {"name": "DD-RSH-CAM supercell at one k-point, with the atoms relaxed from where r²SCAN left them after a search in PBEsol, and corrected for its size, with r²SCAN's changes of energy in a larger supercell of 128 atoms at four k-points", "program": "Our DFT code, after the semilocal runs in VASP 6.6.1, with our own scripts for the search, the relaxations and the size correction", "known_error": "As it's run here, against 16 measured levels of s and p elements on a site (13 in Si or Ge), this method was 0.10 eV off on average, or 10% of the gap (42% at worst), and mostly too high, where guessing mid-gap is 31% off. That passed our mark. It gave no value for 2 more. The tests of the method as it's run here weren't blind: the calculation, and our rules for which values count, were refined after results on those cases had been seen, though nothing was fitted to them."}, "values": {"host_band_gap_eV": 1.78, "stable_charges": [2, 0, -2], "further_charges_may_be_stable": true, "transition_levels": [{"charges": "+2/0", "above_valence_band_eV": 0.67, "below_conduction_band_eV": 1.11}, {"charges": "0/-2", "above_valence_band_eV": 1.71, "below_conduction_band_eV": 0.07}]}}}, "agreement": "The functionals r²SCAN, HSE06 and DD-RSH-CAM agree that this defect can turn positive (a donor level), but not on whether it can also turn negative (an acceptor level): in r²SCAN it is stable at a charge of +2 and 0; in HSE06 and DD-RSH-CAM at +2, 0 and −2. A level counts here however deep it is, and needn't dope the crystal. Further charges may be stable in HSE06 and DD-RSH-CAM. Of the levels that can be compared, (0/−2) differs most: HSE06 and DD-RSH-CAM put it 99% and 96% of the way up their gaps, and differ by 3% of the gap. These results aren't independent: the hybrids start from r²SCAN's structures and spins, or from each other's, and try no other charge, and r²SCAN takes HSE06's band edges.", "formation_energy_from_the_elements_in_mid_gap": {"about": "The guest comes from its element at 0 K, and any atom that it replaces returns to its own, so no compound limits their chemical potentials. The Fermi level is in the middle of HSE06's gap, and each method has its own lowest charge there. The elements have r²SCAN's structures and magnetic orders in each method, but for weak moments and moves worth under 0.05 eV, and any change that r²SCAN found in a larger supercell is added in each. Unless it's noted otherwise, the r²SCAN and rev-vdW-DF2 values are VASP's, shifted by our DFT code's difference from it on single points in r²SCAN. The HSE06 value comes from the same code and supercells as its levels, with no dispersion forces. The rev-vdW-DF2 value comes from single points in VASP on r²SCAN's structures and spins, at each charge within 0.5 eV of the lowest in r²SCAN. HSE06's and rev-vdW-DF2's formation energies haven't been checked against measurements.", "r²SCAN": {"program": "VASP, shifted towards our DFT code", "charge": 0, "energy_eV": 2.67}, "HSE06": {"program": "our DFT code", "charge": 0, "energy_eV": 2.73, "by_charge_with_fermi_level_at_valence_band_top_eV": {"+2": 1.46, "0": 2.73, "−2": 6.0}}, "rev-vdW-DF2": {"program": "VASP, shifted towards our DFT code", "charge": 0, "energy_eV": 1.96}, "agreement": {"on_the_sign": "they agree", "spread_eV": 0.77, "spread_as_percent_of_the_mean_size": 31}}, "explaining_quantities": {"about": "These are for the first supercell, and the charges that came out stable, except those whose energy is only an estimate. Each functional relaxes from the last one's structure, and stops once it's predicted to gain under 8 meV more (16 in r²SCAN, after its first step), so distances may be a few hundredths of an Å off its own minimum, or still the last one's. One k-point can split bonds that should be equal, by as much as 6% for a soft centre in a narrow gap, and so a splitting of that size doesn't show a real distortion. A guest's move off its site may be false too. Orbitals are Kohn–Sham ones at the supercell's one k-point, which misses the band edges, and count from that functional's own valence-band top with no correction for the cell's charge, so they aren't transition levels. The nearest atoms needn't all be bonded.", "host_band_edges_on_r²SCAN's_structure_with_the_mean_potentials_aligned": {"r²SCAN": {"valence_band_top_eV": 0.0, "conduction_band_bottom_eV": 1.37}, "HSE06": {"valence_band_top_eV": -0.25, "conduction_band_bottom_eV": 1.4}}, "host_static_permittivity_in_r²SCAN_principal_values": [10.5, 10.5, 10.5], "r²SCAN": {"moments_and_shares": "within VASP's atomic spheres", "nearest_atoms_of_the_replaced_atom_Å": {"Al": [2.59, 2.59, 2.59, 2.59]}, "by_charge": {"+2": {"nearest_atoms_Å": {"Al": [1.92, 1.94], "As": [3.44, 3.44]}, "guest_off_its_site_Å": 0.9, "largest_move_of_a_host_atom_Å": 0.39, "the_cell's_moment_μB": 0, "highest_filled_orbital": {"eV": -0.26, "percent_on_the_guest": 0}, "lowest_empty_orbital": {"eV": 1.49, "percent_on_the_guest": 2}}, "0": {"nearest_atoms_Å": {"Al": [1.66, 1.96], "As": [3.15, 3.15]}, "guest_off_its_site_Å": 1.32, "largest_move_of_a_host_atom_Å": 0.64, "the_cell's_moment_μB": 0, "highest_filled_orbital": {"eV": -0.16, "percent_on_the_guest": 2}, "lowest_empty_orbital": {"eV": 1.72, "percent_on_the_guest": 1}}}}, "HSE06": {"moments_and_shares": "Hirshfeld's and Voronoi's, in our DFT code", "nearest_atoms_of_the_replaced_atom_Å": {"Al": [2.58, 2.58, 2.58, 2.58]}, "by_charge": {"+2": {"nearest_atoms_Å": {"Al": [1.91, 1.92], "As": [3.44, 3.44]}, "guest_off_its_site_Å": 0.91, "largest_move_of_a_host_atom_Å": 0.42, "the_cell's_moment_μB": 0, "highest_filled_orbital": {"eV": -0.29, "percent_on_the_guest": 0}, "lowest_empty_orbital": {"eV": 1.8, "percent_on_the_guest": 4}}, "0": {"nearest_atoms_Å": {"Al": [1.67, 1.96], "As": [3.17, 3.17]}, "guest_off_its_site_Å": 1.32, "largest_move_of_a_host_atom_Å": 0.61, "the_cell's_moment_μB": 0, "highest_filled_orbital": {"eV": -0.16, "percent_on_the_guest": 5}, "lowest_empty_orbital": {"eV": 2.05, "percent_on_the_guest": 7}}, "-2": {"nearest_atoms_Å": {"Al": [1.63, 1.8, 3.06], "As": [3.1]}, "guest_off_its_site_Å": 1.33, "largest_move_of_a_host_atom_Å": 1.31, "the_cell's_moment_μB": 0, "highest_filled_orbital": {"eV": 0.83, "percent_on_the_guest": 4}, "lowest_empty_orbital": {"eV": 2.29, "percent_on_the_guest": 0}}}}, "DD-RSH-CAM": {"moments_and_shares": "Hirshfeld's and Voronoi's, in our DFT code", "nearest_atoms_of_the_replaced_atom_Å": {"Al": [2.58, 2.58, 2.58, 2.58]}, "by_charge": {"+2": {"nearest_atoms_Å": {"Al": [1.9, 1.92], "As": [3.44, 3.44]}, "guest_off_its_site_Å": 0.91, "largest_move_of_a_host_atom_Å": 0.4, "the_cell's_moment_μB": 0, "highest_filled_orbital": {"eV": -0.29, "percent_on_the_guest": 0}, "lowest_empty_orbital": {"eV": 1.92, "percent_on_the_guest": 5}}, "0": {"nearest_atoms_Å": {"Al": [1.67, 1.95], "As": [3.17, 3.17]}, "guest_off_its_site_Å": 1.31, "largest_move_of_a_host_atom_Å": 0.62, "the_cell's_moment_μB": 0, "highest_filled_orbital": {"eV": -0.17, "percent_on_the_guest": 5}, "lowest_empty_orbital": {"eV": 2.18, "percent_on_the_guest": 7}}, "-2": {"nearest_atoms_Å": {"Al": [1.62, 1.79, 3.05], "As": [3.1]}, "guest_off_its_site_Å": 1.33, "largest_move_of_a_host_atom_Å": 1.3, "the_cell's_moment_μB": 0, "highest_filled_orbital": {"eV": 0.83, "percent_on_the_guest": 4}, "lowest_empty_orbital": {"eV": 2.41, "percent_on_the_guest": 0}}}}}, "structure": {"host": {"relaxed_in": "r²SCAN", "relaxed_by": "our DFT code", "cell": {"a": 11.485}, "sites": [["Al", "16e", 0.13, 0.13, 0.13], ["Al", "16e", 0.6246, 0.6246, 0.6246], ["Sb", "4a", 0, 0, 0], ["As", "4b", 0.5, 0.5, 0.5], ["As", "24g", 0.5005, 0.25, 0.25]], "starting_structure": "an ordered model of a disordered alloy, made by putting other elements into a structure from the Materials Project or the Crystallography Open Database and relaxing it with the learned potential PET-OMat"}, "defect_in_r²SCAN": {"supercell_vectors_Å": [[0.0, 11.485, 0.0], [-11.485, 0.0, 0.0], [0.0, 0.0, 11.485]], "the_16_nearest_atoms_from_the_guest_by_charge_Å": {"+2": [["Al", 1.29, 0.6, 1.29], ["Al", -1.3, 0.61, -1.31], ["As", 2.83, 1.95, -0.05], ["As", -0.04, 1.96, 2.83], ["As", 0.05, 1.95, -2.84], ["As", -2.84, 1.95, 0.04], ["Al", 1.7, -2.59, -1.7], ["Al", -1.72, -2.63, 1.71], ["As", 2.73, -0.88, 2.73], ["As", -2.74, -0.88, -2.74], ["Al", 1.46, 3.44, -1.46], ["Al", -1.47, 3.44, 1.46], ["As", -2.86, -0.86, 2.86], ["As", 2.87, -0.86, -2.88], ["Al", -1.42, 0.54, 4.33], ["Al", -4.34, 0.54, 1.42]], "0": [["Al", -0.4, -1.14, 1.13], ["Al", 0.13, 1.38, -1.38], ["As", -1.67, 0.27, 2.66], ["As", -1.67, -2.66, -0.27], ["Al", 2.67, 1.57, 0.82], ["Al", 2.67, -0.83, -1.58], ["As", -1.48, 3.01, -0.24], ["As", -1.48, 0.24, -3.01], ["Al", -3.05, -1.18, -1.7], ["Al", -3.05, 1.7, 1.18], ["As", 1.21, -2.5, 2.49], ["As", 1.3, 3.01, 2.47], ["As", 1.29, -2.47, -3.01], ["Al", -0.15, 1.68, 4.02], ["Al", -0.15, -4.03, -1.68], ["As", 1.26, 3.03, -3.03]]}}}, "notes": {"on all the methods": ["Charges from +2 to −2 were calculated, in a supercell of 64 atoms whose images lie 11.5 Å apart. There, at one mean-value k-point, away from Γ, VASP relaxed 84 defect structures with PBEsol, and then, with r²SCAN, the best at each charge that the defect held. A relaxation stops, often at its first step in the second functional, once it is predicted to gain under 4 meV more in the first or 8 meV in the second (16 after its first step), and that gain is counted. One that runs out of steps may have up to 50 meV left. The size correction (after Kumagai and Oba) uses a static permittivity of 10.5. Of the structures in PBEsol, 60 began from random distortions, at charges of +2, +1, 0, −1 and −2. Where PBEsol left other forms near the best there, the lowest few were relaxed in r²SCAN too. Last, four in PBEsol began from the best structure of a nearby charge. That stage, with its finds carried to nearby charges, lowered the first supercell's own state by 0.13 eV at −2. Since the first supercell's size can decide between close structures, five more of them, at charges of +2 and −1, were relaxed in r²SCAN in a larger one too. No clearly lower state came of that.", "Only the nearest neighbours are listed, so longer bonds may be left out.", "Every value leaves out spin–orbit coupling, which in r²SCAN narrows the host's gap by 0.13 eV (9%).", "The host was relaxed with its symmetry kept. On a coarser k-mesh that both codes took, VASP's gap with the supercell's PAW files differs from our DFT code's in HSE06 by +0.020 eV (+1.2%), and in DD-RSH-CAM by +0.085 eV (+4.8%). The conduction-band bottom is set by our DFT code's gap, so depths below it from VASP's cells would change by as much against VASP's own.", "DD-RSH-CAM's share of exact exchange comes from the electronic permittivity in r²SCAN, and wasn't made self-consistent. Fitted to the screening in the random-phase approximation on r²SCAN's bands, its inverse range is 1.18 Å⁻¹.", "The search can still miss a lower structure. In 91 settled defects of a random sample, twelve further random starting structures at each charge that they held lowered the least energy at some Fermi level by over 0.1 eV in 11, in r²SCAN's first supercell. The median of those falls was 0.4 eV (17% of the gap), and the largest 1.9 eV. Counting unstable charges too, 27 of 424 states fell by over 0.1 eV. This record's values include no such further random structures.", "At a charge of −2, the stage with random starts replaced the search's earlier state, for a gain of under 0.5 eV. That earlier state didn't go on to any larger supercell or hybrid, where it could be the lower. ", "To scale any error here, 0.1 eV is 6% of this crystal's gap in HSE06. The tests and other runs of ours that the methods' notes cite mostly used earlier builds of the programs."], "on r²SCAN": ["Aligned by the mean electrostatic potential, HSE06's valence-band top lies 0.25 eV below r²SCAN's, and its conduction-band bottom 0.03 eV above r²SCAN's, whose gap is 1.37 eV with the supercell's settings. Unless it is said below, a deep level stays put while those edges move, so its depth changes by that edge's shift.", "With r²SCAN, VASP also relaxed the states that are stable or nearly so in a larger supercell, of 128 atoms whose images lie 16.2 Å apart, and corrected them likewise. That changed their energies by +0.15 eV at +2, +0.05 eV at +1, +0.05 eV at 0, +0.06 eV at −1 and +0.05 eV at −2. In that cell they and the perfect crystal were last relaxed with four k-points in place of one, which by itself changed their energies by up to 0.08 eV. The results include those changes, while the structures and the relaxation that follows a capture are the first cell's. Any other charge takes the change of the nearest one that was repeated. Counting from the valence-band top, the first cell alone gave (+2/0) at 0.70 eV.", "The level (+2/0) takes more than one electron at once (negative U), and there the charge +1 lies 0.10 eV higher. No negative state was found to be stable in the gap (though the crossing (0/−1) lies only 0.02 eV inside the conduction band).", "At a charge of +2, it has 2 Al at 1.93 Å, where Sb had 4 Al at 2.59 Å (of which 2 Al are now 3.54 to 3.58 Å away), and lies 0.9 Å off the site. At a charge of 0, it has 2 Al at 1.66 to 1.96 Å, where Sb had 4 Al at 2.59 Å (of which 2 Al are now 3.21 Å away), and lies 1.3 Å off the site.", "At a charge of −2 it or the atoms near it can rearrange, but the best such structure that was found misses being stable by 0.07 eV where it comes nearest: it has 2 Al at 1.61 to 1.80 Å, where Sb had 4 Al at 2.59 Å (of which 2 Al are now 3.06 to 3.14 Å away), and lies 1.3 Å off the site, and one Al atom has moved 1.3 Å towards the defect's site.", "These energies put the crystal 20 meV per atom above its competing phases of other formulas, which is within the functional's error, so it is taken as level with them, which narrows the chemical potentials' range or fixes them.", "At a charge of +2 the defect can capture an electron from the conduction-band bottom, which frees 0.90 eV. The atoms then move, by 3.5 amu^½ Å in mass-weighted distance, and give 0.49 eV to phonons, so the emission peaks at 0.40 eV. Of that relaxation, 0.04 eV is the correction for the cell's size, mostly for the ions' polarisation beyond it. The motion and its forces are only those within the cell. Any error in HSE06's gap passes into these energies. So this capture's relaxation probably includes a step from one well to another, which one pair of parabolas doesn't describe, and no phonon energy, Huang–Rhys factor, barrier or width is given. This capture is at the level (+2/+1), 0.76 eV above the valence-band top and 0.90 eV below the conduction-band bottom. That isn't among the levels above, since the state at a charge of +1 misses being stable by 0.10 eV where it comes nearest. In that state, with one unpaired electron and 40% of the atoms' spin on one Al, it has 2 Al at 1.86 Å, where Sb had 4 Al at 2.59 Å (of which 2 Al are now 3.31 to 3.43 Å away), and lies 1.1 Å off the site. With the atoms held, the captured electron's level lies near its band as the supercell's own run has that, which needn't be at the edge from which these energies count. So it may be mixed with that band's states, which would weaken the forces, and the phonons' energy, the Huang–Rhys factor and any emission's width aren't settled. In our tests of an earlier version of this method in GaN, emission peaks were 0.15 to 0.9 eV too low, or 4 to 26% of its gap.", "H₂ is taken as no richer than at 1000 K and 1 bar, and all else is at 0 K.", "The chemical potentials rest on energies at 0 K in r²SCAN, by our DFT code, of the elements, the host and any competing phases, each relaxed within its symmetry and searched for lower magnetic states in small cells. Those phases were picked from lists of known and predicted crystals by earlier calculations and learned potentials' estimates, so one may have been missed. Unmeasured cells that seem to be only the host with a little of the guest weren't counted."], "on HSE06": ["Our DFT code then relaxed the perfect cell and five of the defect's structures in HSE06, on the same lattice. The perfect cell's atoms moved by up to 0.01 Å, which gained 0.00 eV, and the defect's structures were given the same moves beforehand. The valence-band top and the gap of 1.66 eV are HSE06's by our DFT code for the crystal's own cell, whose atoms were relaxed likewise, but on a k-mesh and with its symmetry kept. That widened the gap by 0.01 eV.", "At each structure's end our DFT code searched for a lower electronic state, with the net spin free. The atoms were held in that search, so it can miss a state that is lower only once they have moved. For the states that count it found none more than 0.03 eV lower.", "With r²SCAN, VASP also relaxed the states that are stable or nearly so in a larger supercell, of 128 atoms whose images lie 16.2 Å apart, and corrected them likewise. That changed their energies by +0.15 eV at +2, +0.05 eV at +1, +0.05 eV at 0, +0.06 eV at −1 and +0.05 eV at −2. In that cell they and the perfect crystal were last relaxed with four k-points in place of one, which by itself changed their energies by up to 0.08 eV. HSE06 wasn't run in that cell, and its energies at those charges are given the same changes. Any other charge takes the change of the nearest one that was repeated.", "As the Fermi level rises through the gap, the defect's charge goes from +2 to 0, then −2. (+2/0) lies 0.64 eV above the valence-band top and 1.03 eV below the conduction-band bottom. It takes more than one electron at once (negative U), and there the charge +1 lies 0.16 eV higher. (0/−2) lies 1.64 eV above the valence-band top and 0.03 eV below the conduction-band bottom. It takes more than one electron at once, but there the charge −1 lies 0.02 eV higher, so near that a negative U isn't shown.", "Counting from the valence-band top, the study from r²SCAN's energies, in HSE06's gap of 1.65 eV on r²SCAN's structure, has (+2/0) at 0.65 eV.", "At a charge of +2, it has 2 Al at 1.92 Å, where Sb had 4 Al at 2.58 Å (of which 2 Al are now 3.56 to 3.60 Å away), and lies 0.9 Å off the site. At a charge of 0, it has 2 Al at 1.67 to 1.96 Å, where Sb had 4 Al at 2.58 Å (of which 2 Al are now 3.19 Å away), and lies 1.3 Å off the site. At a charge of −2, it has 2 Al at 1.63 to 1.80 Å, where Sb had 4 Al at 2.58 Å (of which 2 Al are now 3.06 to 3.14 Å away), and lies 1.3 Å off the site, and one Al atom has moved 1.3 Å towards the defect's site.", "The defect's own relaxation in HSE06 gained 0.02 eV at +2, 0.01 eV at +1, 0.02 eV at 0, 0.01 eV at −1 and 0.03 eV at −2.", "The following capture's numbers are only for information, and aren't settled, since one of its two states isn't counted as stable. At a charge of +2 the defect can capture an electron from the conduction-band bottom, which frees 0.87 eV. The atoms then move, by 3.7 amu^½ Å in mass-weighted distance, and give 0.46 eV to phonons, so the emission peaks at 0.41 eV. Of that relaxation, 0.04 eV is the correction for the cell's size, mostly for the ions' polarisation beyond it. The motion and its forces are only those within the cell. Any error in HSE06's gap passes into these energies. So this capture's relaxation probably includes a step from one well to another, which one pair of parabolas doesn't describe, and no phonon energy, Huang–Rhys factor, barrier or width is given. This capture is at the level (+2/+1), 0.79 eV above the valence-band top and 0.87 eV below the conduction-band bottom. That isn't among the levels above, since the state at a charge of +1 misses being stable by 0.16 eV where it comes nearest. In that state, with one unpaired electron and 40% of the atoms' spin on one Al, it has 2 Al at 1.85 Å, where Sb had 4 Al at 2.58 Å (of which 2 Al are now 3.28 to 3.46 Å away), and lies 1.1 Å off the site.", "That near the conduction-band bottom, and at so high a charge, (0/−2) may not lie in the gap at all, given the error of the correction for the cell's size."], "on DD-RSH-CAM": ["Our DFT code then relaxed the perfect cell and five of the defect's structures in DD-RSH-CAM, on the same lattice. The perfect cell's atoms moved by up to 0.01 Å, which gained 0.00 eV, and the defect's structures were given the same moves beforehand. The valence-band top and the gap of 1.78 eV are DD-RSH-CAM's by our DFT code for the crystal's own cell, whose atoms were relaxed likewise, but on a k-mesh and with its symmetry kept. That hardly changed the gap. DD-RSH-CAM's share of exact exchange falls from 100% at short range to 12% at long range, which is the inverse of the crystal's electronic permittivity, and is half way between at 0.4 Å.", "At each structure's end our DFT code searched for a lower electronic state, with the net spin free. The atoms were held in that search, so it can miss a state that is lower only once they have moved. For the states that count it found none more than 0.03 eV lower.", "With r²SCAN, VASP also relaxed the states that are stable or nearly so in a larger supercell, of 128 atoms whose images lie 16.2 Å apart, and corrected them likewise. That changed their energies by +0.15 eV at +2, +0.05 eV at +1, +0.05 eV at 0, +0.06 eV at −1 and +0.05 eV at −2. In that cell they and the perfect crystal were last relaxed with four k-points in place of one, which by itself changed their energies by up to 0.08 eV. DD-RSH-CAM wasn't run in that cell, and its energies at those charges are given the same changes. Any other charge takes the change of the nearest one that was repeated.", "As the Fermi level rises through the gap, the defect's charge goes from +2 to 0, then −2. (+2/0) lies 0.67 eV above the valence-band top and 1.11 eV below the conduction-band bottom. It takes more than one electron at once (negative U), and there the charge +1 lies 0.16 eV higher. (0/−2) lies 1.71 eV above the valence-band top and 0.07 eV below the conduction-band bottom. It takes more than one electron at once, but there the charge −1 lies 0.01 eV higher, so near that a negative U isn't shown.", "Counting from the valence-band top, the study from r²SCAN's energies, in HSE06's gap of 1.7 eV, has (+2/0) at 0.65 eV. That puts (+2/0) 1.00 eV below HSE06's conduction-band bottom.", "At a charge of +2, it has 2 Al at 1.91 Å, where Sb had 4 Al at 2.58 Å (of which 2 Al are now 3.55 to 3.58 Å away), and lies 0.9 Å off the site. At a charge of 0, it has 2 Al at 1.67 to 1.95 Å, where Sb had 4 Al at 2.58 Å (of which 2 Al are now 3.19 Å away), and lies 1.3 Å off the site. At a charge of −2, it has 2 Al at 1.62 to 1.79 Å, where Sb had 4 Al at 2.58 Å (of which 2 Al are now 3.05 to 3.13 Å away), and lies 1.3 Å off the site, and one Al atom has moved 1.3 Å towards the defect's site.", "The defect's own relaxation in DD-RSH-CAM gained 0.01 eV at +2, 0.01 eV at +1, 0.02 eV at 0, 0.01 eV at −1 and 0.02 eV at −2.", "The following capture's numbers are only for information, and aren't settled, since one of its two states isn't counted as stable. At a charge of +2 the defect can capture an electron from the conduction-band bottom, which frees 0.95 eV. The atoms then move, by 3.6 amu^½ Å in mass-weighted distance, and give 0.44 eV to phonons, so the emission peaks at 0.51 eV. Of that relaxation, 0.04 eV is the correction for the cell's size, mostly for the ions' polarisation beyond it. The motion and its forces are only those within the cell. Any error in DD-RSH-CAM's gap passes into these energies. So this capture's relaxation probably includes a step from one well to another, which one pair of parabolas doesn't describe, and no phonon energy, Huang–Rhys factor, barrier or width is given. This capture is at the level (+2/+1), 0.84 eV above the valence-band top and 0.95 eV below the conduction-band bottom. That isn't among the levels above, since the state at a charge of +1 misses being stable by 0.16 eV where it comes nearest. In that state, with one unpaired electron and 39% of the atoms' spin on one Al, it has 2 Al at 1.84 Å, where Sb had 4 Al at 2.58 Å (of which 2 Al are now 3.28 to 3.44 Å away), and lies 1.1 Å off the site.", "That near the conduction-band bottom, and at so high a charge, (0/−2) may not lie in the gap at all, given the error of the correction for the cell's size."]}, "run_times": ["HSE06 single point, with a search for lower states, in our DFT code, 2 runs (64 atoms): 505 to 708 s each on 8 vCPUs (Intel Xeon).", "HSE06 relaxation, with a search for lower states, in our DFT code, 7 runs (64 atoms): 286 to 1,500 s each on 8 vCPUs (AMD EPYC, Intel Xeon).", "HSE06 band edges of the host in our DFT code, 2 runs (16 atoms): 26 to 27 s each on 16 vCPUs (AMD EPYC).", "HSE06 relaxation of the host's own cell in our DFT code (16 atoms): 30 s on 8 vCPUs (AMD EPYC).", "DD-RSH-CAM single point, with a search for lower states, in our DFT code, 2 runs (64 atoms): 482 to 1,378 s each on 8 vCPUs (AMD EPYC, Intel Xeon).", "DD-RSH-CAM relaxation, with a search for lower states, in our DFT code, 7 runs (64 atoms): 441 to 2,784 s each on 8 vCPUs (AMD EPYC, Intel Xeon).", "DD-RSH-CAM band edges of the host in our DFT code (16 atoms): 99 s on 16 vCPUs (Intel Xeon).", "DD-RSH-CAM relaxation of the host's own cell in our DFT code (16 atoms): 45 s on 8 vCPUs (AMD EPYC).", "HSE06 single point of a reference in our DFT code, 2 runs (2 atoms): 5 to 39 s each on 8 vCPUs (AMD EPYC).", "r²SCAN single point, with a search for lower states, in our DFT code, 3 runs (64 atoms): 108 to 155 s each on 8 vCPUs (Intel Xeon).", "r²SCAN single point of a reference in our DFT code, 2 runs (2 atoms): 4 to 6 s each on 8 vCPUs (AMD EPYC)."]}